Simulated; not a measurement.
{"subject": "Diffusion of P along the Σ19 (331)[1-10] symmetric tilt boundary of Cu (fcc)", "series": ["Solutes and the host's own atoms diffusing along the Σ19 (331)[1-10] symmetric tilt boundary of Cu (fcc), in which the moving element changes", "Diffusion of P along grain boundaries of Cu (fcc), in which the boundary changes", "Diffusion of P along the Σ19 (331)[1-10] symmetric tilt boundary of metals, in which the host changes"], "method": "Plane-wave PAW r²SCAN, at a cutoff of 450 eV, with no spin–orbit coupling, zero-point energy, tunnelling or entropy. The periodic cell has 224 sites and one defect, 10.1 Å from its images. Its size is fixed, as are the atoms at its second boundary, 11.7 Å away. The perfect crystal's cell has 108 sites, and meshes that are about as dense. A learned potential proposed the defect's forms and the hops between them, some of several atoms at once, within about 4.5 Å of the boundary. An optimiser of ours then relaxed on r²SCAN's forces the forms that might be lowest, and the forms and saddles of the lowest routes, aiming at 0.03 eV/Å, on 4 k-points and with a Gaussian smearing of 0.25 eV. Those runs had no spin. It passed by those of the host's hops that the potential, corrected by the case's DFT results, put about 0.3 eV or more under their route's top. For some lesser hop it found only a path that stays under the route's top, and no saddle. Hops in which atoms pass from site to site in a ring round the cell were left out. Each relaxed hop was traced from end to end, in steps that move no atom by more than about 1 Å, so a short one may have no points but its ends and its top. No frequencies were calculated. Each energy is a single point on 24 k-points, with a search for lower electronic states, extrapolated from a smearing of 0.15 eV. There the program solves a few k-points and interpolates to the rest, and the search's trials take a coarser mesh. The other methods are such single points on r²SCAN's deciding structures, on 24 k-points, scaled to their own volume of Cu: PBEsol (360 eV, lengths × 0.9964) and RPBE (360 eV, lengths × 1.0269). Lengths, charges and moments are r²SCAN's. A route is a chain of hops that carries P on without end, at least partly along the named direction, and its migration barrier is its highest point over that defect's lowest form. A guest and its vacancy or extra atom travel together, within about half the cell's width, so routes on which they part are left out. Each activation energy counts from the lowest state in its own cell, so where the boundary binds the mover it can have a higher one than the crystal and still carry more. An activation energy adds the cost of forming that defect from the lowest state of P in the same cell, with the host's atoms taken from or given to the perfect crystal.", "known_errors": "In random cases without a gap, a second search, twice as hard and on another potential, changed the easiest direction's value by 0.03 eV on average (2% of the mean value), and by over 0.1 eV in 4 of 32, and the other direction's by 0.02 eV on average (1% of the mean value), and by over 0.1 eV in 3 of 32. In tests, mostly of metals' grain boundaries, a new search in a cell of about twice the area changed the easiest direction's value by 0.15 eV on average (8% of the mean value), and by over 0.1 eV in 7 of 12, and the other direction's by 0.13 eV on average (6% of the mean value), and by over 0.1 eV in 3 of 11. One ordered boundary or interface at 0 K isn't a real one, which is more disordered and has many routes.", "lab_check": "This sort missed its lab check, of activation energies in metals. Differences between guests in one metal were off by 0.41 eV, or 148% of their measured size. Differences between metals' self-diffusion were off by 0.50 eV, or 54% of their measured size. Most guests' measurements are of the triple product, which includes segregation, and were compared with the route's top over the guest in the perfect crystal. The median of three of our higher-energy boundaries stood for a polycrystal. Each was taken in its easiest direction, though a real polycrystal needs the harder ones too.", "clean_boundary": {"method": "r²SCAN", "crystal": "fcc", "sigma": 19, "disorientation_deg": 26.53, "energy_J_m2": 0.893, "excess_volume_A": 0.22, "work_of_separation_J_m2": 2.73, "roomiest_hole_radius_A": 2.01, "roomiest_hole_radius_in_the_bulk_A": 1.79, "repeat_in_coincidence_cells": 2, "found_by": "A search of 4,883 trials on interatomic potentials, ranked by the learned PET-MAD, varied the grains' slide, the boundary's number of atoms and its repeat, at the crystal's composition. r²SCAN relaxed the lowest candidates, and this is the lowest of those that ended soundly, or the simplest that ties with it. Another form lies within 3% of its energy."}, "in_the_perfect_crystal": [{"defect": "P on a site", "searched": {"PET-MAD": {"starts": 5, "forms": 1}, "r²SCAN": {"forms": 1}}, "forms": [{"form": "A", "P": {"neighbours_A": {"Cu": [2.53, 2.53, 2.53, 2.53, 2.53, 2.53, 2.53, 2.53, 2.53, 2.53, 2.53, 2.53]}, "next_atom_beyond_those_A": 3.6, "Voronoi_volume_A3": 11.4, "from_the_nearest_Cu_site_A": 0.0, "Bader_charge_e": -0.57}, "over_the_lowest_form_eV": {"r²SCAN": 0.0}}], "lowest_form_over_the_lowest_state_of_P_here_eV": {"r²SCAN": 0.0, "PBEsol": 0.0, "RPBE": 0.0}}, {"defect": "P in place of Cu, with one Cu vacancy", "searched": {"PET-MAD": {"starts": 20, "forms": 5, "paths": 9}, "r²SCAN": {"forms": 1, "paths": 2}}, "forms": [{"form": "A", "P": {"neighbours_A": {"Cu": [2.48, 2.48, 2.48, 2.48, 2.5, 2.53, 2.53, 2.53, 2.53, 2.53, 2.54]}, "next_atom_beyond_those_A": 3.59, "Voronoi_volume_A3": 12.0, "from_the_nearest_Cu_site_A": 0.01, "Bader_charge_e": -0.57}, "emptiest_Cu_site_before_it_was_emptied": {"neighbours_A": {"Cu": [2.53, 2.53, 2.53, 2.53, 2.53, 2.53, 2.53, 2.53, 2.53, 2.53, 2.53, 2.53]}, "next_atom_beyond_those_A": 3.58, "Voronoi_volume_A3": 11.4}, "nearest_atom_to_that_site_now_A": 2.47, "P_to_that_A": 2.52, "over_the_lowest_form_eV": {"r²SCAN": 0.0}}], "lowest_form_over_the_lowest_state_of_P_here_eV": {"r²SCAN": 0.89, "PBEsol": 1.01, "RPBE": 0.78}, "main_hops": [{"hop": 1, "between_forms": ["A", "A"], "atoms_that_move_A": [["P", 2.52]], "P_at_the_top": {"neighbours_A": {"Cu": [2.25, 2.25, 2.26, 2.26]}, "next_atom_beyond_those_A": 2.73, "Voronoi_volume_A3": 14.1, "Bader_charge_e": -0.41}, "top_over_its_two_ends_eV": {"r²SCAN": [0.6, 0.6]}, "top_over_the_lowest_form_eV": {"r²SCAN": 0.6}}, {"hop": 2, "between_forms": ["A", "A"], "atoms_that_move_A": [["Cu", 2.42]], "Cu_at_the_top": {"neighbours_A": {"P": [2.25], "Cu": [2.34, 2.36, 2.37, 2.68, 2.68, 2.79, 2.79]}, "next_atom_beyond_those_A": 3.22, "Voronoi_volume_A3": 14.4, "Bader_charge_e": 0.15}, "top_over_its_two_ends_eV": {"r²SCAN": [0.62, 0.62]}, "top_over_the_lowest_form_eV": {"r²SCAN": 0.62}}], "lowest_route_in_any_direction": {"hops_in_a_repeat": 4, "repeat_A": 2.53, "highest_hop": 2, "migration_barrier_eV": {"r²SCAN": 0.62, "PBEsol": 0.63, "RPBE": 0.51}}}, {"defect": "P as an interstitial, or on a site beside an interstitial Cu atom", "searched": {"PET-MAD": {"starts": 59, "forms": 5, "paths": 168}, "r²SCAN": {"forms": 1, "paths": 1, "further_tops_looked_at": 1}}, "forms": [{"form": "A", "P": {"neighbours_A": {"Cu": [2.06, 2.15, 2.15, 2.15, 2.16, 2.39]}, "next_atom_beyond_those_A": 2.72, "Voronoi_volume_A3": 9.7, "from_the_nearest_Cu_site_A": 1.21, "Bader_charge_e": -0.44}, "host_atoms_well_off_their_sites": 1, "over_the_lowest_form_eV": {"r²SCAN": 0.0}}], "lowest_form_over_the_lowest_state_of_P_here_eV": {"r²SCAN": 2.29, "PBEsol": 2.41, "RPBE": 1.87}, "main_hops": [{"hop": 1, "between_forms": ["A", "A"], "atoms_that_move_A": [["P", 1.71], ["Cu", 1.21]], "P_at_the_top": {"neighbours_A": {"Cu": [2.02, 2.02, 2.27, 2.27, 2.28, 2.28]}, "next_atom_beyond_those_A": 2.79, "Voronoi_volume_A3": 9.8, "Bader_charge_e": -0.4}, "top_over_its_two_ends_eV": {"r²SCAN": [0.63, 0.63]}, "top_over_the_lowest_form_eV": {"r²SCAN": 0.63}}], "lowest_route_in_any_direction": {"hops_in_a_repeat": 2, "repeat_A": 2.53, "highest_hop": 1, "migration_barrier_eV": {"r²SCAN": 0.63, "PBEsol": 0.64, "RPBE": 0.55}}}], "at_the_boundary": [{"defect": "P on a site", "searched": {"PET-MAD": {"starts": 27, "forms": 11}, "r²SCAN": {"forms": 2}}, "forms": [{"form": "A", "P": {"height_A": 1.0, "neighbours_A": {"Cu": [2.36, 2.39, 2.39, 2.4, 2.41, 2.42, 2.48, 2.48, 2.55, 2.57]}, "next_atom_beyond_those_A": 3.34, "Voronoi_volume_A3": 11.4, "from_the_nearest_Cu_site_A": 0.13, "Bader_charge_e": -0.57}, "over_the_lowest_form_eV": {"r²SCAN": 0.0}}], "lowest_form_over_the_lowest_state_of_P_here_eV": {"r²SCAN": 0.0, "PBEsol": 0.0, "RPBE": 0.06}}, {"defect": "P in place of Cu, with one Cu vacancy", "searched": {"PET-MAD": {"starts": 263, "forms": 244, "paths": 292}, "r²SCAN": {"forms": 17, "paths": 13, "further_tops_looked_at": 9}}, "forms": [{"form": "A", "P": {"height_A": 1.05, "neighbours_A": {"Cu": [2.33, 2.34, 2.34, 2.37, 2.37, 2.38, 2.42, 2.43, 2.44]}, "next_atom_beyond_those_A": 3.41, "Voronoi_volume_A3": 11.1, "from_the_nearest_Cu_site_A": 0.23, "Bader_charge_e": -0.59}, "emptiest_Cu_site_before_it_was_emptied": {"height_A": 0.92, "neighbours_A": {"Cu": [2.42, 2.42, 2.44, 2.44, 2.44, 2.48, 2.53, 2.53, 2.56, 2.56]}, "next_atom_beyond_those_A": 3.12, "Voronoi_volume_A3": 11.9}, "nearest_atom_to_that_site_now_A": 2.15, "P_to_that_A": 2.65, "over_the_lowest_form_eV": {"r²SCAN": 0.0}}, {"form": "B", "P": {"height_A": 0.22, "neighbours_A": {"Cu": [2.33, 2.37, 2.39, 2.4, 2.41, 2.42, 2.53, 2.54]}, "next_atom_beyond_those_A": 2.97, "Voronoi_volume_A3": 12.5, "from_the_nearest_Cu_site_A": 0.19, "Bader_charge_e": -0.53}, "emptiest_Cu_site_before_it_was_emptied": {"height_A": 1.76, "neighbours_A": {"Cu": [2.44, 2.44, 2.46, 2.46, 2.51, 2.51, 2.53, 2.53, 2.56, 2.56, 2.56]}, "next_atom_beyond_those_A": 3.27, "Voronoi_volume_A3": 11.7}, "nearest_atom_to_that_site_now_A": 2.31, "P_to_that_A": 2.44, "over_the_lowest_form_eV": {"r²SCAN": 0.5}}, {"form": "C", "P": {"height_A": 0.32, "neighbours_A": {"Cu": [2.26, 2.28, 2.28, 2.38, 2.41, 2.52, 2.59]}, "next_atom_beyond_those_A": 3.21, "Voronoi_volume_A3": 14.0, "from_the_nearest_Cu_site_A": 1.5, "Bader_charge_e": -0.47}, "emptiest_Cu_site_before_it_was_emptied": {"height_A": 0.04, "neighbours_A": {"Cu": [2.39, 2.48, 2.51, 2.51, 2.51, 2.51, 2.53, 2.53, 2.73, 2.73, 2.73]}, "next_atom_beyond_those_A": 3.34, "Voronoi_volume_A3": 12.4}, "nearest_atom_to_that_site_now_A": 1.74, "P_to_that_A": 1.74, "over_the_lowest_form_eV": {"r²SCAN": 0.61}}], "lowest_form_over_the_lowest_state_of_P_here_eV": {"r²SCAN": 0.48, "PBEsol": 0.56, "RPBE": 0.46}, "main_hops": [{"hop": 1, "between_forms": ["one that isn't listed", "one that isn't listed"], "atoms_that_move_A": [["Cu", 2.23], ["Cu", 0.97]], "Cu_at_the_top": {"height_A": 0.58, "neighbours_A": {"P": [2.27], "Cu": [2.36, 2.39, 2.42, 2.45, 2.51, 2.59, 2.78, 2.88]}, "next_atom_beyond_those_A": 3.06, "Voronoi_volume_A3": 13.0, "Bader_charge_e": 0.1}, "top_over_the_lowest_form_eV": {"r²SCAN": 0.47}}, {"hop": 2, "between_forms": ["A", "A"], "atoms_that_move_A": [["P", 2.75]], "P_at_the_top": {"height_A": 1.18, "neighbours_A": {"Cu": [2.17, 2.21, 2.22, 2.44, 2.44, 2.45, 2.46]}, "next_atom_beyond_those_A": 3.16, "Voronoi_volume_A3": 12.7, "Bader_charge_e": -0.49}, "top_over_its_two_ends_eV": {"r²SCAN": [0.56, 0.56]}, "top_over_the_lowest_form_eV": {"r²SCAN": 0.56}}, {"hop": 3, "between_forms": ["C", "B"], "atoms_that_move_A": [["P", 1.78]], "P_at_the_top": {"height_A": 0.55, "neighbours_A": {"Cu": [2.28, 2.28, 2.31, 2.45, 2.51, 2.71]}, "next_atom_beyond_those_A": 2.98, "Voronoi_volume_A3": 14.3, "Bader_charge_e": -0.43}, "top_over_its_two_ends_eV": {"r²SCAN": [0.2, 0.31]}, "top_over_the_lowest_form_eV": {"r²SCAN": 0.82}}], "lowest_route_along_[1-10]": {"hops_in_a_repeat": 5, "repeat_A": {"[1-10]": 2.53, "[11-6]": 0.0}, "highest_hop": 2, "migration_barrier_eV": {"r²SCAN": 0.56, "PBEsol": 0.59, "RPBE": 0.49}}, "lowest_route_along_[11-6]": {"hops_in_a_repeat": 28, "repeat_A": {"[1-10]": 0.0, "[11-6]": 11.02}, "highest_hop": 3, "migration_barrier_eV": {"r²SCAN": 0.82, "PBEsol": 0.82, "RPBE": 0.73}}}, {"defect": "P as an interstitial, or on a site beside an interstitial Cu atom", "searched": {"PET-MAD": {"starts": 171, "forms": 43, "paths": 349}, "r²SCAN": {"forms": 7, "paths": 9, "further_tops_looked_at": 4}}, "forms": [{"form": "A", "P": {"height_A": 0.12, "neighbours_A": {"Cu": [2.18, 2.23, 2.23, 2.24, 2.27, 2.27, 2.34, 2.34]}, "next_atom_beyond_those_A": 3.2, "Voronoi_volume_A3": 10.0, "from_the_nearest_Cu_site_A": 1.93, "Bader_charge_e": -0.53}, "over_the_lowest_form_eV": {"r²SCAN": 0.0}}, {"form": "B", "P": {"height_A": 1.02, "neighbours_A": {"Cu": [2.35, 2.38, 2.38, 2.4, 2.42, 2.42, 2.48, 2.49, 2.52, 2.61]}, "next_atom_beyond_those_A": 3.4, "Voronoi_volume_A3": 11.3, "from_the_nearest_Cu_site_A": 0.17, "Bader_charge_e": -0.58}, "Cu_atom_farthest_off_a_site": {"height_A": 0.08, "neighbours_A": {"Cu": [2.23, 2.27, 2.29, 2.31, 2.34, 2.35, 2.37, 2.43]}, "next_atom_beyond_those_A": 2.88, "Voronoi_volume_A3": 10.7, "from_the_nearest_Cu_site_A": 1.91}, "P_to_that_A": 4.08, "host_atoms_well_off_their_sites": 1, "over_the_lowest_form_eV": {"r²SCAN": 0.7}}, {"form": "C", "P": {"height_A": 1.13, "neighbours_A": {"Cu": [2.23, 2.31, 2.35, 2.35, 2.38, 2.39, 2.4, 2.45, 2.76, 2.77, 2.88]}, "next_atom_beyond_those_A": 3.29, "Voronoi_volume_A3": 10.7, "from_the_nearest_Cu_site_A": 0.42, "Bader_charge_e": -0.53}, "Cu_atom_farthest_off_a_site": {"height_A": 0.01, "neighbours_A": {"P": [2.23], "Cu": [2.25, 2.27, 2.3, 2.32, 2.46, 2.46, 2.51, 2.66, 2.76]}, "next_atom_beyond_those_A": 3.48, "Voronoi_volume_A3": 10.6, "from_the_nearest_Cu_site_A": 1.81}, "P_to_that_A": 2.23, "host_atoms_well_off_their_sites": 1, "over_the_lowest_form_eV": {"r²SCAN": 0.82}}, {"form": "D", "P": {"height_A": 0.25, "neighbours_A": {"Cu": [2.32, 2.36, 2.37, 2.37, 2.38, 2.46, 2.47, 2.48, 2.54]}, "next_atom_beyond_those_A": 3.01, "Voronoi_volume_A3": 11.4, "from_the_nearest_Cu_site_A": 0.24, "Bader_charge_e": -0.54}, "Cu_atom_farthest_off_a_site": {"height_A": 0.06, "neighbours_A": {"Cu": [2.22, 2.28, 2.31, 2.33, 2.36, 2.36, 2.36, 2.47]}, "next_atom_beyond_those_A": 2.86, "Voronoi_volume_A3": 10.8, "from_the_nearest_Cu_site_A": 1.87}, "P_to_that_A": 4.06, "host_atoms_well_off_their_sites": 1, "over_the_lowest_form_eV": {"r²SCAN": 0.88}}], "lowest_form_over_the_lowest_state_of_P_here_eV": {"r²SCAN": 0.01, "PBEsol": 0.03, "RPBE": 0.0}, "main_hops": [{"hop": 1, "between_forms": ["A", "A"], "atoms_that_move_A": [["P", 2.53]], "P_at_the_top": {"height_A": 0.01, "neighbours_A": {"Cu": [2.13, 2.14, 2.18, 2.28, 2.29, 2.34, 2.34]}, "next_atom_beyond_those_A": 3.07, "Voronoi_volume_A3": 10.6, "Bader_charge_e": -0.49}, "top_over_its_two_ends_eV": {"r²SCAN": [0.56, 0.56]}, "top_over_the_lowest_form_eV": {"r²SCAN": 0.56}}, {"hop": 2, "between_forms": ["A", "D"], "atoms_that_move_A": [["P", 2.17], ["Cu", 2.12], ["Cu", 1.98]], "P_at_the_top": {"height_A": 0.17, "neighbours_A": {"Cu": [2.21, 2.22, 2.25, 2.27, 2.33, 2.58]}, "next_atom_beyond_those_A": 2.93, "Voronoi_volume_A3": 12.3, "Bader_charge_e": -0.42}, "top_over_its_two_ends_eV": {"r²SCAN": [1.18, 0.3]}, "top_over_the_lowest_form_eV": {"r²SCAN": 1.18}}, {"hop": 3, "between_forms": ["D", "one that isn't listed"], "atoms_that_move_A": [["Cu", 2.28], ["Cu", 1.97], ["Cu", 1.84]], "Cu_at_the_top": {"height_A": 1.89, "neighbours_A": {"Cu": [2.34, 2.36, 2.4, 2.41, 2.46, 2.52, 2.58, 2.7], "P": [2.49]}, "next_atom_beyond_those_A": 3.06, "Voronoi_volume_A3": 12.4, "Bader_charge_e": 0.07}, "top_over_the_lowest_form_eV": {"r²SCAN": 1.29}}, {"hop": 4, "between_forms": ["B", "C"], "atoms_that_move_A": [["Cu", 2.33], ["Cu", 2.01], ["Cu", 2.01]], "Cu_at_the_top": {"height_A": 1.87, "neighbours_A": {"Cu": [2.3, 2.34, 2.38, 2.41, 2.49, 2.51, 2.56, 2.63, 2.79, 2.88]}, "next_atom_beyond_those_A": 3.15, "Voronoi_volume_A3": 12.2, "Bader_charge_e": -0.01}, "top_over_its_two_ends_eV": {"r²SCAN": [0.64, 0.52]}, "top_over_the_lowest_form_eV": {"r²SCAN": 1.34}}], "lowest_route_along_[1-10]": {"hops_in_a_repeat": 1, "repeat_A": {"[1-10]": 2.53, "[11-6]": 0.0}, "highest_hop": 1, "migration_barrier_eV": {"r²SCAN": 0.56, "PBEsol": 0.55, "RPBE": 0.49}}, "lowest_route_along_[11-6]": {"hops_in_a_repeat": 10, "repeat_A": {"[1-10]": 0.0, "[11-6]": 11.02}, "highest_hop": 4, "migration_barrier_eV": {"r²SCAN": 1.34, "PBEsol": 1.3, "RPBE": 1.23}}}], "result": {"in the perfect crystal": {"carried_in_r²SCAN_by": "P in place of Cu, with one Cu vacancy", "activation_energy_eV": {"r²SCAN": 1.5, "PBEsol": 1.64, "RPBE": 1.29}}, "along [1-10]": {"carried_in_r²SCAN_by": "P as an interstitial, or on a site beside an interstitial Cu atom", "activation_energy_eV": {"r²SCAN": 0.57, "PBEsol": 0.58, "RPBE": 0.49}}, "along [11-6]": {"carried_in_r²SCAN_by": "P in place of Cu, with one Cu vacancy", "activation_energy_eV": {"r²SCAN": 1.3, "PBEsol": 1.33, "RPBE": 1.19}}, "segregation_energy_eV_negative_if_bound": {"r²SCAN": -0.53, "PBEsol": -0.5, "RPBE": -0.51}, "easiest_top_over_the_lowest_state_in_the_perfect_crystal_eV": {"r²SCAN": 0.04, "PBEsol": 0.09, "RPBE": -0.02}, "easiest_direction_less_the_perfect_crystal_eV": {"r²SCAN": -0.93, "PBEsol": -1.05, "RPBE": -0.8}, "agreement": "The methods agree on the sign. In r²SCAN, PBEsol and RPBE the activation energy is lower along the boundary. They span 0.25 eV, or 24% of the largest.", "with_the_segregation_energy_counted": {"about": "That difference plus the segregation energy is the change in the activation energy of the flux of P, while it's dilute and in equilibrium with the perfect crystal. A strongly bound one soon fills its sites, and then gains less.", "easiest_direction_less_the_perfect_crystal_eV": {"r²SCAN": -1.46, "PBEsol": -1.55, "RPBE": -1.31}, "agreement": "The methods agree on the sign. In r²SCAN, PBEsol and RPBE that flux has a lower activation energy along the boundary. They span 0.24 eV, or 15% of the largest."}, "log10_rates": {"about": "The common logarithm of (kT/h) exp(−E/kT), per second, with that activation energy as E. The prefactor is assumed, and entropies and correlation are left out, so it may be off by a few powers of ten.", "at_100_C": {"easiest direction": {"r²SCAN": 5.2, "PBEsol": 5.1, "RPBE": 6.3, "spread": 1.2}, "perfect crystal": {"r²SCAN": -7.4, "PBEsol": -9.3, "RPBE": -4.5, "spread": 4.8}}, "at_400_C": {"easiest direction": {"r²SCAN": 8.9, "PBEsol": 8.8, "RPBE": 9.5, "spread": 0.7}, "perfect crystal": {"r²SCAN": 1.9, "PBEsol": 0.9, "RPBE": 3.5, "spread": 2.6}}}}, "structures": {"of": "P as an interstitial, or on a site beside an interstitial Cu atom, at the boundary, relaxed in r²SCAN", "cell_A": [[10.1135, 0.0, 0.0], [5.0567, 11.0209, 0.0], [0.0, 0.0, 23.4153]], "boundary_at_z_A": 11.71, "symbols": "Cu Cu Cu Cu Cu Cu Cu Cu Cu Cu Cu Cu Cu Cu Cu Cu Cu Cu Cu Cu Cu Cu Cu Cu Cu Cu Cu Cu Cu Cu Cu Cu Cu Cu Cu Cu Cu Cu Cu Cu Cu Cu Cu Cu Cu Cu Cu Cu Cu Cu Cu Cu Cu Cu Cu Cu Cu Cu Cu Cu Cu Cu Cu Cu Cu Cu Cu Cu Cu Cu Cu Cu Cu Cu Cu Cu Cu Cu Cu Cu Cu Cu Cu Cu Cu Cu Cu Cu Cu Cu Cu Cu Cu Cu Cu Cu Cu Cu Cu Cu Cu Cu Cu Cu Cu Cu Cu Cu Cu Cu Cu Cu Cu Cu Cu Cu Cu Cu Cu Cu Cu Cu Cu Cu Cu Cu Cu Cu Cu Cu Cu Cu Cu Cu Cu Cu Cu Cu Cu Cu Cu Cu Cu Cu Cu Cu Cu Cu Cu Cu Cu Cu Cu Cu Cu Cu Cu Cu Cu Cu Cu Cu Cu Cu Cu Cu Cu Cu Cu Cu Cu Cu Cu Cu Cu Cu Cu Cu Cu Cu Cu Cu Cu Cu Cu Cu Cu Cu Cu Cu Cu Cu Cu Cu Cu Cu Cu Cu Cu Cu Cu Cu Cu Cu Cu Cu Cu Cu Cu Cu Cu Cu Cu Cu Cu Cu Cu Cu Cu Cu Cu Cu Cu Cu P", "lowest_form_A": [[1.26, 10.59, 0.04], [1.26, 7.37, 0.92], [0.0, 1.46, 1.1], [1.26, 3.48, 1.74], [0.0, 9.27, 1.76], [0.0, 3.76, 21.65], [1.26, 8.99, 21.68], [0.0, 6.97, 22.31], [1.26, 1.86, 22.49], [1.26, 5.08, 23.37], [3.79, 10.59, 0.04], [3.79, 7.37, 0.92], [2.53, 1.46, 1.1], [3.79, 3.48, 1.74], [2.53, 9.27, 1.76], [2.53, 3.76, 21.65], [3.79, 8.99, 21.68], [2.53, 6.97, 22.31], [3.79, 1.86, 22.49], [3.79, 5.08, 23.37], [6.32, 10.59, 0.04], [6.32, 7.37, 0.92], [5.06, 1.46, 1.1], [6.32, 3.48, 1.74], [5.06, 9.27, 1.76], [5.06, 3.76, 21.65], [6.32, 8.99, 21.68], [5.06, 6.97, 22.31], [6.32, 1.86, 22.49], [6.32, 5.08, 23.37], [8.85, 10.59, 0.04], [8.85, 7.37, 0.92], [7.58, 1.46, 1.1], [8.85, 3.48, 1.74], [7.58, 9.27, 1.76], [7.58, 3.76, 21.65], [8.85, 8.99, 21.68], [7.58, 6.97, 22.31], [8.85, 1.86, 22.49], [8.85, 5.08, 23.37], [-0.0, 5.63, 2.3], [1.26, 0.12, 2.7], [1.26, 7.7, 3.33], [-0.0, 2.15, 3.47], [1.26, 4.24, 4.1], [-0.0, 9.69, 4.28], [-0.0, 6.25, 4.9], [1.26, 0.68, 5.11], [-0.0, 2.75, 5.81], [1.26, 8.25, 5.84], [1.27, 4.81, 6.53], [-0.0, 10.26, 6.79], [-0.0, 6.82, 7.39], [1.26, 1.24, 7.51], [-0.0, 3.35, 8.17], [1.26, 8.8, 8.35], [1.28, 5.37, 8.94], [-0.0, 10.86, 9.39], [-0.0, 7.22, 9.91], [1.35, 1.98, 9.81], [-0.0, 4.16, 10.56], [1.26, 9.12, 10.78], [1.28, 6.0, 11.67], [1.34, 0.35, 11.74], [1.29, 3.76, 12.72], [0.0, 9.52, 12.81], [1.26, 7.52, 13.5], [0.0, 1.76, 13.73], [0.0, 5.42, 14.12], [1.26, 10.89, 14.41], [1.28, 3.35, 15.13], [0.0, 8.87, 15.21], [1.27, 6.79, 15.88], [0.0, 1.29, 16.08], [0.0, 4.77, 16.69], [1.26, 10.33, 16.86], [0.0, 8.28, 17.58], [1.27, 2.75, 17.6], [1.27, 6.21, 18.3], [0.0, 0.74, 18.53], [0.0, 4.19, 19.16], [1.26, 9.76, 19.31], [0.0, 7.67, 19.94], [1.27, 2.19, 20.09], [1.26, 5.64, 20.71], [0.0, 0.12, 21.12], [2.53, 5.63, 2.3], [3.79, 0.13, 2.71], [3.79, 7.69, 3.33], [2.53, 2.15, 3.47], [3.79, 4.24, 4.11], [2.53, 9.69, 4.27], [2.53, 6.25, 4.9], [3.79, 0.68, 5.14], [2.53, 2.74, 5.83], [3.79, 8.25, 5.83], [3.8, 4.81, 6.54], [2.52, 10.24, 6.77], [2.53, 6.82, 7.39], [3.79, 1.25, 7.59], [2.54, 3.35, 8.19], [3.79, 8.8, 8.35], [3.8, 5.36, 8.97], [2.51, 10.84, 9.36], [2.53, 7.23, 9.91], [3.81, 2.0, 9.97], [2.53, 4.06, 10.6], [3.79, 9.11, 10.78], [3.79, 5.96, 11.66], [3.82, 0.39, 11.75], [3.8, 3.7, 12.66], [2.52, 9.52, 12.82], [3.79, 7.52, 13.47], [2.55, 1.76, 13.5], [2.54, 5.4, 14.08], [3.78, 10.85, 14.45], [3.8, 3.32, 15.06], [2.52, 8.86, 15.22], [3.79, 6.78, 15.86], [2.52, 1.32, 16.0], [2.54, 4.77, 16.67], [3.79, 10.31, 16.88], [2.53, 8.27, 17.59], [3.79, 2.75, 17.57], [3.8, 6.21, 18.29], [2.53, 0.75, 18.5], [2.53, 4.18, 19.15], [3.79, 9.76, 19.32], [2.53, 7.67, 19.94], [3.79, 2.19, 20.08], [3.79, 5.64, 20.71], [2.53, 0.12, 21.11], [5.06, 5.63, 2.3], [6.32, 0.13, 2.71], [6.32, 7.69, 3.33], [5.06, 2.15, 3.48], [6.32, 4.24, 4.11], [5.06, 9.68, 4.26], [5.06, 6.25, 4.9], [6.32, 0.68, 5.14], [5.06, 2.74, 5.86], [6.32, 8.25, 5.83], [6.32, 4.81, 6.54], [5.06, 10.24, 6.76], [5.06, 6.82, 7.4], [6.32, 1.24, 7.59], [5.06, 3.34, 8.22], [6.32, 8.8, 8.35], [6.32, 5.36, 8.97], [5.06, 10.83, 9.31], [5.06, 7.23, 9.91], [6.3, 2.0, 9.97], [5.05, 4.04, 10.61], [6.32, 9.11, 10.78], [6.31, 5.96, 11.66], [6.3, 0.39, 11.75], [6.32, 3.7, 12.66], [5.06, 9.53, 12.82], [6.32, 7.52, 13.47], [5.06, 1.76, 13.46], [5.06, 5.4, 14.06], [6.34, 10.85, 14.45], [6.32, 3.32, 15.06], [5.06, 8.86, 15.21], [6.32, 6.78, 15.86], [5.06, 1.32, 15.98], [5.06, 4.76, 16.64], [6.33, 10.31, 16.88], [5.06, 8.26, 17.58], [6.32, 2.75, 17.56], [6.32, 6.21, 18.29], [5.06, 0.75, 18.5], [5.06, 4.18, 19.14], [6.32, 9.76, 19.32], [5.06, 7.67, 19.95], [6.32, 2.19, 20.08], [6.32, 5.64, 20.71], [5.06, 0.12, 21.11], [7.58, 5.63, 2.3], [8.85, 0.12, 2.7], [8.85, 7.7, 3.33], [7.58, 2.15, 3.47], [8.85, 4.24, 4.1], [7.58, 9.69, 4.27], [7.58, 6.25, 4.9], [8.85, 0.68, 5.11], [7.58, 2.74, 5.83], [8.85, 8.25, 5.84], [8.85, 4.81, 6.53], [7.59, 10.25, 6.77], [7.58, 6.82, 7.39], [8.85, 1.25, 7.51], [7.57, 3.35, 8.19], [8.85, 8.8, 8.35], [8.83, 5.37, 8.94], [7.6, 10.84, 9.36], [7.58, 7.23, 9.91], [8.76, 1.97, 9.82], [7.57, 4.06, 10.6], [8.85, 9.12, 10.78], [8.83, 6.0, 11.67], [8.78, 0.35, 11.74], [8.83, 3.76, 12.72], [7.59, 9.52, 12.82], [8.85, 7.52, 13.5], [7.57, 1.76, 13.5], [7.58, 5.4, 14.08], [8.85, 10.88, 14.41], [8.84, 3.35, 15.13], [7.59, 8.86, 15.21], [8.85, 6.79, 15.88], [7.59, 1.32, 16.0], [7.58, 4.77, 16.67], [8.85, 10.33, 16.86], [7.59, 8.27, 17.59], [8.85, 2.75, 17.6], [8.85, 6.21, 18.3], [7.59, 0.75, 18.5], [7.58, 4.18, 19.15], [8.85, 9.76, 19.31], [7.58, 7.67, 19.94], [8.85, 2.19, 20.09], [8.85, 5.64, 20.71], [7.59, 0.12, 21.11], [0.0, 2.17, 11.58]], "top_of_the_easiest_route_A": [[1.26, 10.59, 0.04], [1.26, 7.37, 0.92], [0.0, 1.46, 1.1], [1.26, 3.48, 1.74], [0.0, 9.27, 1.76], [0.0, 3.76, 21.65], [1.26, 8.99, 21.68], [0.0, 6.97, 22.31], [1.26, 1.86, 22.49], [1.26, 5.08, 23.37], [3.79, 10.59, 0.04], [3.79, 7.37, 0.92], [2.53, 1.46, 1.1], [3.79, 3.48, 1.74], [2.53, 9.27, 1.76], [2.53, 3.76, 21.65], [3.79, 8.99, 21.68], [2.53, 6.97, 22.31], [3.79, 1.86, 22.49], [3.79, 5.08, 23.37], [6.32, 10.59, 0.04], [6.32, 7.37, 0.92], [5.06, 1.46, 1.1], [6.32, 3.48, 1.74], [5.06, 9.27, 1.76], [5.06, 3.76, 21.65], [6.32, 8.99, 21.68], [5.06, 6.97, 22.31], [6.32, 1.86, 22.49], [6.32, 5.08, 23.37], [8.85, 10.59, 0.04], [8.85, 7.37, 0.92], [7.58, 1.46, 1.1], [8.85, 3.48, 1.74], [7.58, 9.27, 1.76], [7.58, 3.76, 21.65], [8.85, 8.99, 21.68], [7.58, 6.97, 22.31], [8.85, 1.86, 22.49], [8.85, 5.08, 23.37], [-0.0, 5.62, 2.3], [1.26, 0.12, 2.68], [1.26, 7.69, 3.33], [-0.0, 2.14, 3.46], [1.26, 4.23, 4.09], [-0.0, 9.68, 4.27], [-0.0, 6.24, 4.89], [1.26, 0.65, 5.06], [-0.01, 2.74, 5.81], [1.26, 8.24, 5.84], [1.26, 4.79, 6.53], [-0.0, 10.25, 6.77], [-0.0, 6.79, 7.38], [1.26, 1.21, 7.4], [-0.01, 3.33, 8.17], [1.26, 8.82, 8.34], [1.26, 5.34, 8.96], [0.0, 10.85, 9.4], [-0.02, 7.24, 9.84], [1.26, 1.84, 9.62], [0.0, 4.03, 10.62], [1.26, 9.08, 10.79], [1.26, 6.13, 11.56], [1.27, 0.2, 11.61], [1.27, 4.16, 12.88], [0.0, 9.51, 12.81], [1.26, 7.5, 13.51], [-0.02, 1.81, 13.5], [-0.06, 5.5, 14.26], [1.27, 10.91, 14.39], [1.27, 3.35, 15.15], [-0.0, 8.89, 15.21], [1.26, 6.84, 15.94], [0.0, 1.33, 15.99], [-0.01, 4.79, 16.71], [1.26, 10.35, 16.85], [-0.0, 8.31, 17.6], [1.26, 2.75, 17.59], [1.26, 6.23, 18.32], [-0.0, 0.76, 18.5], [0.0, 4.19, 19.16], [1.26, 9.78, 19.31], [-0.0, 7.68, 19.95], [1.26, 2.18, 20.09], [1.26, 5.64, 20.72], [0.0, 0.12, 21.11], [2.53, 5.62, 2.3], [3.79, 0.12, 2.71], [3.79, 7.68, 3.33], [2.53, 2.14, 3.46], [3.8, 4.23, 4.1], [2.53, 9.68, 4.27], [2.53, 6.24, 4.89], [3.79, 0.67, 5.13], [2.53, 2.74, 5.81], [3.79, 8.23, 5.83], [3.8, 4.78, 6.54], [2.53, 10.25, 6.77], [2.52, 6.79, 7.38], [3.77, 1.22, 7.58], [2.54, 3.33, 8.17], [3.79, 8.78, 8.32], [3.78, 5.31, 8.98], [2.52, 10.85, 9.4], [2.54, 7.24, 9.84], [3.8, 1.97, 9.94], [2.52, 4.03, 10.62], [3.8, 9.09, 10.78], [3.77, 5.99, 11.65], [3.83, 0.37, 11.75], [3.81, 3.78, 12.72], [2.52, 9.51, 12.81], [3.8, 7.53, 13.5], [2.55, 1.81, 13.5], [2.59, 5.5, 14.26], [3.79, 10.91, 14.39], [3.8, 3.34, 15.1], [2.53, 8.89, 15.21], [3.82, 6.84, 15.92], [2.53, 1.33, 15.99], [2.54, 4.79, 16.71], [3.79, 10.35, 16.85], [2.53, 8.31, 17.6], [3.79, 2.75, 17.58], [3.8, 6.23, 18.31], [2.53, 0.76, 18.5], [2.53, 4.18, 19.16], [3.79, 9.78, 19.31], [2.53, 7.68, 19.95], [3.8, 2.19, 20.08], [3.79, 5.64, 20.71], [2.53, 0.12, 21.11], [5.06, 5.62, 2.3], [6.32, 0.13, 2.71], [6.32, 7.68, 3.33], [5.06, 2.14, 3.48], [6.32, 4.22, 4.11], [5.06, 9.67, 4.26], [5.06, 6.23, 4.9], [6.32, 0.67, 5.14], [5.05, 2.72, 5.86], [6.32, 8.22, 5.83], [6.32, 4.77, 6.55], [5.06, 10.21, 6.74], [5.05, 6.78, 7.39], [6.32, 1.22, 7.6], [5.06, 3.3, 8.23], [6.32, 8.76, 8.34], [6.32, 5.32, 8.97], [5.04, 10.76, 9.32], [5.04, 7.19, 9.87], [6.32, 1.99, 10.0], [5.05, 4.03, 10.63], [6.32, 8.98, 10.81], [6.32, 5.98, 11.65], [6.32, 0.38, 11.76], [6.32, 3.73, 12.66], [5.05, 9.52, 12.82], [6.32, 7.53, 13.48], [5.06, 1.79, 13.44], [5.07, 5.43, 14.09], [6.32, 10.9, 14.4], [6.32, 3.34, 15.06], [5.06, 8.9, 15.21], [6.32, 6.82, 15.87], [5.06, 1.33, 15.97], [5.06, 4.78, 16.66], [6.32, 10.36, 16.86], [5.06, 8.31, 17.6], [6.32, 2.76, 17.56], [6.32, 6.23, 18.29], [5.06, 0.76, 18.49], [5.06, 4.19, 19.14], [6.32, 9.78, 19.32], [5.06, 7.68, 19.95], [6.32, 2.19, 20.08], [6.32, 5.64, 20.7], [5.06, 0.12, 21.11], [7.58, 5.62, 2.31], [8.85, 0.12, 2.71], [8.85, 7.68, 3.33], [7.58, 2.14, 3.48], [8.85, 4.23, 4.1], [7.58, 9.67, 4.26], [7.58, 6.23, 4.9], [8.85, 0.67, 5.13], [7.58, 2.72, 5.86], [8.85, 8.23, 5.83], [8.84, 4.78, 6.54], [7.58, 10.21, 6.74], [7.59, 6.78, 7.39], [8.86, 1.22, 7.58], [7.58, 3.31, 8.23], [8.85, 8.78, 8.32], [8.86, 5.31, 8.98], [7.6, 10.76, 9.32], [7.59, 7.19, 9.87], [8.84, 1.97, 9.94], [7.59, 4.03, 10.63], [8.84, 9.09, 10.78], [8.87, 5.99, 11.65], [8.82, 0.37, 11.75], [8.84, 3.79, 12.72], [7.6, 9.52, 12.82], [8.84, 7.53, 13.49], [7.58, 1.79, 13.44], [7.57, 5.43, 14.09], [8.85, 10.91, 14.4], [8.85, 3.34, 15.1], [7.58, 8.9, 15.21], [8.82, 6.84, 15.92], [7.58, 1.33, 15.97], [7.58, 4.78, 16.66], [8.85, 10.35, 16.85], [7.58, 8.31, 17.6], [8.85, 2.76, 17.57], [8.84, 6.23, 18.31], [7.58, 0.76, 18.49], [7.58, 4.19, 19.14], [8.85, 9.78, 19.31], [7.58, 7.68, 19.95], [8.85, 2.19, 20.08], [8.85, 5.64, 20.71], [7.58, 0.12, 21.11], [1.26, 2.38, 11.7]]}, "run_times": ["search for forms and paths on the learned potential PET-MAD, 25 runs (107 to 225 atoms): 1 to 2,527 s each on 8 vCPUs (AMD EPYC, AMD EPYC 9755, Intel Xeon).", "search for forms and paths on the learned potential PET-MAD, 3 runs (223 to 225 atoms): 78 to 9,389 s each on 16 vCPUs (AMD EPYC 9755).", "force constants on the learned potential PET-MAD, from which DFT's optimiser starts, 24 runs (223 to 225 atoms): 73 to 377 s each on 8 vCPUs (AMD EPYC 9755).", "r²SCAN relaxations of forms, paths and saddles in the DFT code, 29 runs (223 to 225 atoms): 10 to 107 s each on one H100.", "r²SCAN single point, with a search for lower electronic states, in the DFT code, 15 runs (223 to 225 atoms): 62 to 77 s each on one H100.", "PBEsol stresses of the perfect crystal, for its lattice, in the DFT code (1 atoms): 4 s on 16 vCPUs (AMD EPYC).", "PBEsol single point, with a search for lower electronic states, in the DFT code, 8 runs (223 to 225 atoms): 35 to 42 s each on one H100.", "RPBE stresses of the perfect crystal, for its lattice, in the DFT code (1 atoms): 5 s on 16 vCPUs (AMD EPYC).", "RPBE single point, with a search for lower electronic states, in the DFT code, 8 runs (223 to 225 atoms): 34 to 44 s each on one H100.", "r²SCAN single point, with a search for lower electronic states, in the DFT code, 4 runs (107 to 224 atoms): 30 to 56 s each on one H200.", "PBEsol single point, with a search for lower electronic states, in the DFT code (224 atoms): 35 s on one H200.", "RPBE single point, with a search for lower electronic states, in the DFT code (224 atoms): 37 s on one H200.", "r²SCAN relaxations of forms, paths and saddles in the DFT code, 8 runs (107 to 109 atoms): 58 to 1,344 s each on 8 vCPUs (AMD EPYC).", "r²SCAN single point, with a search for lower electronic states, in the DFT code, 4 runs (108 to 109 atoms): 359 to 371 s each on 16 vCPUs (AMD EPYC).", "PBEsol single point, with a search for lower electronic states, in the DFT code, 7 runs (107 to 109 atoms): 307 to 333 s each on 8 vCPUs (AMD EPYC).", "RPBE single point, with a search for lower electronic states, in the DFT code, 7 runs (107 to 109 atoms): 325 to 412 s each on 8 vCPUs (AMD EPYC)."]}